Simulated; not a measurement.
{"formula": "MgZnSi2O6", "space_group": "C2/c", "property": "band gap under pressure", "method": {"name": "r²SCAN, from cells of slightly less and more volume with the shape and atoms relaxed, at 0 K", "program": "dft", "known_error": "In our tests of r²SCAN on nine mostly stiff crystals without moments, the gap's dE/d ln V was on average 1.0 eV from the measured one and its dE/dP 7 meV per GPa, though a soft crystal's error per GPa can be many times that."}, "notes": ["The remaining notes are on the crystal's structure and ground state.", "The gap in r²SCAN is typically 20 to 30% too narrow, by our tests."], "values": {"gap_slope_with_pressure_meV_per_GPa": 20.7, "gap_slope_with_log_volume_eV": -1.85, "least_direct_gap_slope_with_log_volume_eV": -1.38, "hydrostatic_bulk_modulus_GPa": 89.3}, "structure": {"cell": {"a": 9.684, "b": 9.083, "c": 5.282, "beta": 110.6}, "sites": [["Mg", "4e", 0, 0.1005, 0.25], ["Zn", "4e", 0, 0.7614, 0.25], ["Si", "8f", 0.1971, 0.4144, 0.2306], ["O", "8f", 0.12, 0.2574, 0.1273], ["O", "8f", 0.1232, 0.0832, 0.65], ["O", "8f", 0.1425, 0.4733, 0.472]], "relaxed_in": "r²SCAN", "starting_structure": "a calculated one from the Alexandria database"}, "ground_state": {"method": "r²SCAN", "program": "dft", "energy_above_hull_meV_per_atom": 5, "band_gap_eV": 4.73, "magnetic_order": "none"}, "notes_on_the_results": {"notes": ["With 2% less and more volume (steps of 0.02 in ln V), and the shape and atoms relaxed, the pressure changes by +1.84 and −1.73 GPa, which is a bulk modulus of 89.3 GPa. Each 1% of volume changes a by 0.40%, b by 0.44% and c by 0.34%, and the angles too.", "The r²SCAN gap changes by +39 meV when squeezed and by −35 meV when stretched, so dE/d ln V is −1.85 eV and dE/dP is 20.7 meV per GPa.", "The least direct gap changes by +29 meV when squeezed and by −26 meV when stretched, so its dE/d ln V is −1.38 eV and its dE/dP is 15.4 meV per GPa."]}, "run_times": {"this_property": ["r²SCAN relaxation in a fixed cell, 9 runs (20 atoms, 175 k-points): from 12 s (3 steps) to 26 s (6 steps) on 16 vCPUs (AMD EPYC), summing to 2.7 min.", "r²SCAN single point with band energies, 3 runs (20 atoms, bands at 59 k-points): from 6 s (48 k-points) to 9 s (45 k-points) on 16 vCPUs (AMD EPYC), summing to 23 s.", "Together these used 49 vCPU-minutes."]}}